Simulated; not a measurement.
{"formula": "C10H16Ag2I4N4", "space_group": "P-1", "property": "Bader charges", "method": {"name": "r²SCAN+rVV10, with Bader's analysis of the density", "program": "our DFT code", "known_error": "In our tests on over 100 crystals, our DFT code's and VASP's mean charges of an element differed by 0.01 e in the median, and by about 0.3 e at most, in perchlorates, where our DFT code's match a calculation with all the electrons."}, "notes": ["Sites are numbered by element in the order of the structure's list, and are given only where an element's atoms differ by 0.05 e or more.", "A Bader charge is not an oxidation state: in a salt it's usually smaller, and in an alloy it also counts how the atoms share the space.", "Our own script averages the atoms' charges, and gives any maximum of the density on a bond between two like atoms of a non-metal or metalloid to those atoms.", "The values leave out spin–orbit coupling.", "The remaining notes are on the crystal's structure and ground state.", "r²SCAN+rVV10 puts Cu's and Ag's filled d levels too high, so such a compound's gap is typically 0.6 to 1.1 eV too narrow, and can close.", "With spin–orbit coupling a gap in r²SCAN+rVV10 is usually too narrow, so it needn't be nearer the real one than the gap without."], "structure": {"cell": {"a": 7.045, "b": 7.392, "c": 9.676, "alpha": 87.63, "beta": 86.63, "gamma": 70.91}, "sites": [["Ag", "2i", 0.2048, 0.0095, 0.4969], ["C", "2i", 0.1707, 0.5677, 0.3369], ["C", "2i", 0.2106, 0.5375, 0.0791], ["C", "2i", 0.3142, 0.3983, 0.9898], ["C", "2i", 0.3957, 0.2936, 0.2028], ["C", "2i", 0.4386, 0.9356, 0.9837], ["N", "2i", 0.2643, 0.4699, 0.2104], ["N", "2i", 0.4292, 0.2472, 0.0691], ["H", "2i", 0.0431, 0.5206, 0.3697], ["H", "2i", 0.105, 0.6781, 0.0606], ["H", "2i", 0.1188, 0.721, 0.3141], ["H", "2i", 0.2796, 0.5342, 0.4168], ["H", "2i", 0.3189, 0.3937, 0.8783], ["H", "2i", 0.3316, 0.0021, 0.9046], ["H", "2i", 0.3574, 0.9076, 0.0774], ["H", "2i", 0.4632, 0.203, 0.2892], ["I", "2i", 0.0465, 0.8424, 0.7307], ["I", "2i", 0.4166, 0.2292, 0.6251]], "relaxed_in": "r²SCAN+rVV10", "starting_structure": "a measured one from the Crystallography Open Database"}, "values": {"mean_charges_e": {"Ag": 0.32, "C": 0.5, "N": -1.34, "H": 0.12, "I": -0.53}, "charges_of_unlike_sites_e": {"C1": 0.28, "C2": 0.41, "C3": 0.38, "C4": 1.08, "C5": 0.34, "H1": 0.08, "H2": 0.14, "H3": 0.07, "H4": 0.1, "H5": 0.17, "H6": 0.09, "H7": 0.08, "H8": 0.2}, "mean_basin_volumes_Å3": {"Ag": 22.2, "C": 9.6, "N": 11.3, "H": 6.0, "I": 47.6}}, "ground_state": {"method": "r²SCAN+rVV10", "program": "our DFT code", "energy_above_hull_meV_per_atom": 193, "magnetic_order": "none"}, "run_times": {"this_property": ["Our DFT code, r²SCAN+rVV10 single point with Bader charges (36 atoms, 90 k-points): 30 s on 16 vCPUs (AMD EPYC)."]}}